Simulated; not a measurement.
{"formula": "C17H15NS", "space_group": "P2_1", "property": "orbital make-up of the electronic states", "method": {"name": "r²SCAN+rVV10, with Löwdin's projections of the states", "program": "our DFT code", "known_error": "In our tests on 61 crystals, our DFT code and VASP agreed within 0.05 eV on a centre and 1 point on a share nine times in ten, but another choice of orbitals often changes a share by 10 to 60% of itself, and typically moves a centre by 0.1 eV, or by 0.3 for an early metal's d and 0.7 for a metal's p."}, "notes": ["Our DFT code projects the states on free atoms' orbitals, made orthogonal by Löwdin's method, and our own script averages over energy, so counts and shares are approximate.", "A shell's centre is the mean energy of the middle 80% of its filled states, over all its element's atoms, and its marks are the means around their 10% and 90% points. Its count includes its share of the bonds, so a formally empty shell has one too.", "What a shell has below the lowest energy that is counted, as in the 2s bands of N, O and F, is left out, so its count can be short.", "Energies are from the valence-band top, and states are counted down to −12 eV. A shell may have gaps between its marks, so its centre is a mean and needn't be a level. Weight in a distant band can pull a mark far out, and the centre too.", "The shares of the highest filled and the lowest empty state are means over any states that are degenerate with them. Those within 0.3 eV can differ, since a flatter band nearby can outweigh that state.", "The rest of the states lies in shells that aren't named, such as most elements' outer s, or in no orbital, as between the atoms.", "The remaining notes are on the crystal's structure and ground state.", "In a crystal of molecules, the gap in r²SCAN+rVV10 was typically 35 to 45% narrower than by G₀W₀ in our tests."], "values": {"filled_shells": {"C 2p": {"electrons_per_atom": 2.8, "centre_eV": -4.94, "lower_mark_eV": -9.2, "upper_mark_eV": -1.2}, "H 1s": {"electrons_per_atom": 0.7, "centre_eV": -5.64, "lower_mark_eV": -9.6, "upper_mark_eV": -3.1}, "N 2p": {"electrons_per_atom": 3.5, "centre_eV": -3.69, "lower_mark_eV": -8.7, "upper_mark_eV": -0.4}, "S 3p": {"electrons_per_atom": 3.8, "centre_eV": -3.9, "lower_mark_eV": -7.6, "upper_mark_eV": -0.8}}, "shares_within_0.3_eV_of_the_valence_band_top_percent": {"C 2p": 68, "N 2p": 17, "S 3p": 8, "H 1s": 4, "the rest": 3}, "shares_within_0.3_eV_of_the_conduction_band_bottom_percent": {"C 2p": 70, "N 2p": 17, "S 3p": 8, "H 1s": 1, "the rest": 5}, "shares_of_the_highest_filled_state_percent": {"C 2p": 71, "N 2p": 16, "S 3p": 6, "H 1s": 4, "the rest": 3}, "shares_of_the_lowest_empty_state_percent": {"C 2p": 73, "N 2p": 14, "S 3p": 9, "H 1s": 1, "the rest": 4}}, "structure": {"cell": {"a": 7.82, "b": 8.285, "c": 10.259, "beta": 100.28}, "sites": [["C", "2a", 0.0312, 0.0083, 0.1267], ["C", "2a", 0.0165, 0.9172, 0.454], ["C", "2a", 0.0166, 0.52, 0.1158], ["C", "2a", 0.0719, 0.5546, -0.0011], ["C", "2a", 0.094, 0.9945, 0.3568], ["C", "2a", 0.1177, 0.8799, 0.576], ["C", "2a", 0.1713, 0.3719, 0.5762], ["C", "2a", 0.2365, 0.6384, 0.0217], ["C", "2a", 0.2711, 0.0384, 0.3847], ["C", "2a", 0.2924, 0.922, 0.6041], ["C", "2a", 0.2995, 0.6606, 0.1585], ["C", "2a", 0.3343, 0.7006, 0.9311], ["C", "2a", 0.3551, 0.1368, 0.2908], ["C", "2a", 0.3674, 1, 0.5087], ["C", "2a", 0.456, 0.7387, 0.2055], ["C", "2a", 0.4884, 0.7808, 0.9778], ["C", "2a", 0.4498, 0.2984, 0.8862], ["H", "2a", 0.1029, 0.9592, 0.8743], ["H", "2a", 0.0586, 0.8159, 0.649], ["H", "2a", 0.1523, 0.9448, 0.1201], ["H", "2a", 0.191, 0.2676, 0.6428], ["H", "2a", 0.2189, 0.3392, 0.4862], ["H", "2a", 0.2496, 0.4709, 0.626], ["H", "2a", 0.2643, 0.2247, 0.2375], ["H", "2a", 0.2871, 0.6843, 0.8261], ["H", "2a", 0.3688, 0.8983, 0.7011], ["H", "2a", 0.4029, 0.0636, 0.2164], ["H", "2a", 0.3283, 0.3611, 0.8525], ["H", "2a", 0.4659, 0.2018, 0.3461], ["H", "2a", 0.5031, 0.0359, 0.5308], ["H", "2a", 0.5012, 0.7547, 0.3108], ["H", "2a", 0.4365, 0.3314, 0.0915], ["N", "2a", 0.0156, 0.5358, 0.7617], ["S", "2a", 0.1557, 0.584, 0.2541]], "relaxed_in": "r²SCAN+rVV10", "starting_structure": "a measured one from the Crystallography Open Database"}, "ground_state": {"method": "r²SCAN+rVV10", "program": "our DFT code", "energy_above_hull_meV_per_atom": 167, "magnetic_order": "none"}, "notes_on_the_results": {"notes": ["The remaining notes are on the crystal's structure and ground state.", "Its volume ends 9% smaller than in the measured structure from which it began. The calculation leaves out thermal and zero-point expansion."]}, "run_times": {"this_property": ["Our DFT code, r²SCAN+rVV10 single point with density of states (68 atoms, 36 k-points, 336-point k-mesh for the density of states): 5.3 min on 16 vCPUs (Intel Xeon)."]}}